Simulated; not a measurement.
{"formula": "Ni7PtSi8", "space_group": "P-1", "property": "dilute substitutional solute", "of": {"solute": "P"}, "method": {"name": "r²SCAN supercell, relaxed in a fixed cell and corrected for its strain", "program": "dft", "known_error": "In pure non-magnetic metals, plain r²SCAN missed 22 measured heats of solution by 0.13 eV on average and up to 0.5, 32 changes of volume by 0.6 Å³ and up to 3.8, with transition metals' the worst, and 18 bindings with a vacancy by 0.07 eV and up to 0.2, and all three heats at saturation were 0.3 to 0.7 eV too high; no compound was checked."}, "notes": ["One atom of P took the place of one of Si or Ni or Pt in a supercell of 64 atoms that repeats every 8.8 Å, and the atoms were relaxed in the fixed cell. Each of 16 unlike sites was calculated.", "An element's sites are numbered in the order in which the structure lists them.", "The values leave out spin–orbit coupling."], "structure": {"cell": {"a": 7.656, "b": 7.673, "c": 8.5, "alpha": 114.29, "beta": 114.22, "gamma": 95.03}, "sites": [["Ni", "2i", 0.0292, 0.3394, 0.3762], ["Ni", "2i", 0.1637, 0.9691, 0.6253], ["Ni", "2i", 0.2244, 0.914, 0.1265], ["Ni", "2i", 0.279, 0.5909, 0.8706], ["Ni", "2i", 0.3424, 0.53, 0.3794], ["Ni", "2i", 0.4132, 0.2199, 0.1277], ["Ni", "2i", 0.4682, 0.1573, 0.6195], ["Pt", "2i", 0.0911, 0.2807, 0.8744], ["Si", "2i", 0.066, 0.6376, 0.386], ["Si", "2i", 0.1123, 0.1903, 0.1305], ["Si", "2i", 0.1407, 0.067, 0.3815], ["Si", "2i", 0.2114, 0.6211, 0.1369], ["Si", "2i", 0.3071, 0.8889, 0.8759], ["Si", "2i", 0.3626, 0.4452, 0.6254], ["Si", "2i", 0.4018, 0.3054, 0.8744], ["Si", "2i", 0.4431, 0.8617, 0.6256]], "relaxed_in": "r²SCAN", "starting_structure": "an ordered model of a disordered alloy, made by putting other elements into a structure from the Materials Project or the Crystallography Open Database and relaxing it with the learned potential PET-OMat"}, "values": {"replaces": "Si", "site": ["Si", "2i", 0.3071, 0.8889, 0.8759], "heat_of_solution_from_its_element_eV": -0.12, "chemical_potential_of_the_replaced_atom_for_that_heat_from_its_element_eV": -0.31, "heat_of_solution_at_saturation_eV": 0.52, "change_of_volume_Å3_per_solute_atom": 0.0}, "ground_state": {"method": "r²SCAN", "program": "dft", "energy_above_hull_meV_per_atom": 6, "magnetic_order": "none"}, "notes_on_the_results": {"notes": ["Its heat of solution on Si5 is −0.12 eV, counted from black P (space group Cmce; measured enthalpies usually start from red P or else from white P, which lies higher), so dissolving it gives off heat. That is for the growth of the host that favours the solute most, with a chemical potential, counted from the element at 0 K, of −0.31 eV for Si, in equilibrium with solid NiSi from the Materials Project and solid Ni₂Si from the Materials Project. The heat would be −0.12 eV on Si6, −0.09 eV on Si8, −0.08 eV on Si3, −0.03 eV on Si2, −0.02 eV on Si1, 0.07 eV on Si4, 0.08 eV on Si7, 2.05 eV on Ni4, 2.12 eV on Ni3, 2.24 eV on Ni6, 2.25 eV on Ni2, 2.29 eV on Pt, 2.36 eV on Ni1, 2.37 eV on Ni7 and 2.38 eV on Ni5, in the growth that favours each. So those differences needn't be site preferences. The P prefers the site of Si5 to that of Ni4 by 2.38 eV where the host is grown poorest in Si, and the site of Si5 to that of Ni4 by 1.96 eV where it is poorest in Ni or Pt. At saturation the heat on Si5 is 0.52 eV, with chemical potentials, counted from the elements at 0 K, of −0.64 eV for P and −0.31 eV for Si, in equilibrium with solid NiSi from the Materials Project, solid NiPtSi₂ (structure by analogy), solid PtP₂ from the Materials Project and solid Ni₂Si from the Materials Project. That heat depends on how stable solid NiPtSi₂ really is, for which only a predicted structure was used. The higher the heat at saturation, the less dissolves.", "With the P on Si5, relaxing moves the nearest atoms: 6 Ni by 0.04 Å inwards on average; 2 Si by 0.03 Å outwards. The P ends 0.05 Å off the site, and as nearest neighbours has 6 Ni at 2.20 to 2.41 Å and 2 Si at 2.69 Å. By the cell's stress and the host's bulk modulus, each atom of P would hardly change the crystal's volume, by 0.0 Å³. This state has no moments, and no run started with one on the solute.", "On Si6 the P would change the volume by −0.1 Å³, and has 6 Ni at 2.21 to 2.40 Å and 2 Si at 2.63 to 2.70 Å. On Si8 it would change the volume by −0.1 Å³, and has 6 Ni at 2.22 to 2.38 Å and 2 Si at 2.64 to 2.70 Å. On Si3 it would change the volume by −0.2 Å³, and has 5 Ni at 2.24 to 2.42 Å, 1 Pt at 2.52 Å and 2 Si at 2.61 to 2.64 Å. On Si2 it would change the volume by +0.0 Å³, and has 5 Ni at 2.24 to 2.43 Å, 1 Pt at 2.52 Å and 2 Si at 2.61 to 2.67 Å. On Ni4 it would change the volume by +8.6 Å³, and has 6 Si at 2.21 to 2.85 Å, 2 Ni at 2.37 to 3.16 Å and 1 Pt at 2.80 Å. On Pt it would change the volume by +2.0 Å³, and has 6 Si at 2.26 to 2.71 Å and 4 Ni at 2.47 to 3.17 Å.", "No site between the atoms was calculated. Each cell was relaxed again after the P had been pushed 0.3 Å off its place, so that no symmetry could hold it. That gained no more than 0.02 eV. A lower form may still have been missed. Zero-point motion and the entropy of vibrations are left out."]}, "run_times": {"this_property": ["Choice of a supercell: 2 s on 16 vCPUs (AMD EPYC).", "r²SCAN single point, 35 runs: from 1.9 min (64 atoms, 3×3×3 k-mesh, spin-polarised) to 8.9 min (64 atoms, 200 k-points) on 16 vCPUs, summing to 2.6 h.", "r²SCAN relaxation in a fixed cell, 48 runs (64 atoms, 3×3×3 k-mesh): from 62 s (4 steps) to 3.1 min (8 steps) on 16 vCPUs (AMD EPYC), summing to 87 min.", "Together these used 65 vCPU-hours.", "Its runs, timed or not, include those on the perfect crystal, but not any shared ones behind its elements' energies and its competing phases."]}}